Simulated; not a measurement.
{"formula": "Ag2HgGeSe3S", "space_group": "Cm", "property": "point defect", "of": {"defect": "Se vacancy", "site": ["Se", "2a", 0.6822, 0, 0.2178]}, "method": {"name": "HSE06 supercell at one k-point, with the atoms held where r²SCAN+rVV10 left them after a search in PBEsol, and corrected for its size", "program": "VASP 6.6.1, with our DFT code for the band gap and the permittivities, and pydefect 0.10.1 for the correction", "known_error": "Seven anion vacancies' levels were 0.5 eV from measured ones on average."}, "notes": ["Only the nearest neighbours are listed, so longer bonds may be left out.", "The remaining notes are on the crystal's structure and ground state.", "r²SCAN+rVV10 puts Cu's and Ag's filled d levels too high, so such a compound's gap is typically 0.6 to 1.1 eV too narrow, and can close."], "caution": "Some of these results are doubtful; see the notes after them.", "values": {"host_band_gap_eV": 0.83, "stable_charges": [2, 0], "further_charges_may_be_stable": true, "transition_levels": [{"charges": "+2/0", "above_valence_band_eV": 0.37, "below_conduction_band_eV": 0.45}]}, "structure": {"cell": {"a": 8.222, "b": 8.218, "c": 7.162, "beta": 124.41}, "sites": [["Ag", "4b", 0, 0.2248, 0], ["Hg", "2a", 0.5645, 0, 0.491], ["Ge", "2a", 1.0341, 0, 0.4804], ["Se", "2a", 0.6822, 0, 0.2178], ["Se", "4b", 0.1244, 0.2282, 0.7251], ["S", "2a", 0.1595, 0, 0.2761]], "relaxed_in": "r²SCAN+rVV10", "starting_structure": "a calculated one from the Open Quantum Materials Database"}, "ground_state": {"method": "r²SCAN+rVV10", "program": "our DFT code", "energy_above_hull_meV_per_atom": 24, "magnetic_order": "none"}, "notes_on_the_results": {"notes": ["Charges from +2 to 0 were calculated, in a supercell of 48 atoms whose images lie 10.9 Å apart. There, at one mean-value k-point, away from Γ, VASP relaxed eight defect structures with PBEsol, and then, with r²SCAN+rVV10, the best at each charge that the defect held. A relaxation stops, often at its first step in the second functional, once it is predicted to gain under 4 meV more in the first or 8 meV in the second, and that gain is counted. One that runs out of steps may have up to 50 meV left. The size correction (after Kumagai and Oba) uses a static permittivity taken as 11.3 to 17.2 by axis. In our DFT code's perturbation theory with r²SCAN a polar vibration is too near zero in frequency to fix the permittivity, and that vibration is taken as real and very soft. That functional gives this crystal a direct gap of only 0.32 eV, so the permittivity is a rough one, from a coarse k-mesh that avoids the points of high symmetry. Of two sites it is on the one that is lowest at a charge of +2, by 0.08 eV in PBEsol. Its other charges were started only there, and on another site its levels may differ.", "VASP then ran HSE06 on three of the defect's structures and on the perfect cell, with the atoms held. Those are the states that were stable in r²SCAN or might become so, and the hybrid hasn't tested any other charge. The valence-band top is the perfect cell's highest level, moved by r²SCAN's step from its k-point to the true top, and the gap of 0.8 eV is HSE06's by our DFT code. These values leave out spin–orbit coupling, which narrows the ground state's gap by 0.02 eV.", "As the Fermi level rises through the gap, the defect's charge goes from +2 to 0. (+2/0) lies 0.37 eV above the valence-band top and 0.45 eV below the conduction-band bottom. It takes more than one electron at once (negative U), and there the charge +1 lies 0.32 eV higher. No negative state was found to be stable in the gap.", "Counting from the valence-band top, the study from r²SCAN+rVV10's energies, in the same gap, has (+2/0) at 0.30 eV.", "At a charge of +2, one Hg atom nearby moves 1.0 Å away from the site, and then has 1 S at 2.53 Å and 2 Se at 2.56 to 2.59 Å. At a charge of 0, one Hg atom nearby moves 1.0 Å away from the site, and then has 1 S at 2.53 Å and 2 Se at 2.58 Å.", "No run was made at a negative charge, since the search stops where PBEsol shows no level of the defect's own for more electrons, so such a state isn't ruled out.", "The remaining notes are on the crystal's structure and ground state.", "The crystal's relaxation moved far from the starting structure."]}, "run_times": {"this_property": ["Our DFT code, r²SCAN single point, 2 runs (8 atoms): 11 s (60 k-points) and 22 s (200 k-points) on 4 vCPUs (AMD EPYC).", "Our DFT code, r²SCAN single point with band energies (8 atoms, 128 k-points, bands at 172 k-points): 17 s on 16 vCPUs (AMD EPYC).", "Our DFT code, r²SCAN single point with band energies (8 atoms, 128 k-points, bands at 5 k-points): 13 s on 4 vCPUs (AMD EPYC).", "Our DFT code, HSE06 single point with band energies (8 atoms, 75 k-points, bands at 2 k-points): 1.7 min on 16 vCPUs (Intel Xeon).", "Our DFT code, HSE06 single point (8 atoms, 75 k-points): 1.9 min on 16 vCPUs (Intel Xeon).", "Our DFT code, r²SCAN single point with band energies (8 atoms, 100 k-points, bands at 4 k-points): 25 s on 4 vCPUs (Intel Xeon).", "Our DFT code, r²SCAN DFPT permittivity and Born charges with their ground state (8 atoms, 45 k-points): 96 s on 16 vCPUs (AMD EPYC).", "Our DFT code, r²SCAN DFPT Γ-point phonons with their ground state (8 atoms, 45 k-points): 11 min on 16 vCPUs (Intel Xeon).", "pydefect, finite-size charge corrections, 9 runs: 2 to 4 s each on 4 vCPUs (AMD EPYC), summing to 29 s.", "Its runs, timed or not, include those on the perfect crystal, and the semilocal search for the defect's structures."]}}